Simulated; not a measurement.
{"formula": "DyAl2Si2", "space_group": "P-3m1", "property": "optical response and colour of a metal", "method": {"name": "r²SCAN", "program": "our DFT code", "known_error": "In our tests on 21 metals, its reflectance near 633 nm missed the measured one by 4 percentage points in the median, but by 19 to 28 in copper, TiN and AuAl₂, and in an earlier test by 38 in VN."}, "notes": ["The spectrum is that of independent particles, without local fields or spin–orbit coupling. The free electrons' damping isn't calculated, but taken as 0.1 eV. The transitions between bands are smeared by 0.1 eV, and their lifetimes, which would smooth peaks and dips, are left out.", "A reflectance is a flat surface's at normal incidence, and the colour is that of its mirror reflection in daylight. They and ε are means over polarisations. The film is free-standing and has that mean ε, and the sunlight is AM1.5G. The sphere is far smaller than the wavelength, and a value for a range is a mean over photon energy. The dip is the lowest clear local minimum from 390 to 750 nm, and its place is only rough.", "The 4f electrons of Dy are held in the core, so every transition from or to them is missing.", "The lowest plasmon is taken as the first energy at which ε₁ rises through zero with an ε₂ under 2, or under 5 if that zero is sharp. The strongest peak of energy loss can lie far higher. Over 8 eV ε₁ often grazes zero, so the plasmon can be many eV wide, and another zero could have counted. Its energy hasn't been tested against measurement.", "The remaining notes are on the crystal's structure and ground state.", "Dy is calculated as trivalent, with its 4f electrons held in the core, so their moment and levels are left out. Its PAW file is pslibrary's, regenerated with an added f projector that was set by agreement with VASP."], "values": {"unscreened_plasma_energy_of_free_electrons_eV": 4.76, "least_unscreened_plasma_energy_over_polarisations_eV": 1.68, "polarisation_of_plasmon_and_onset": "across c", "lowest_plasmon_eV": 15.65, "interband_onset_eV": null, "reflectance_percent": {"450 nm": 47, "550 nm": 46, "633 nm": 45, "650 nm": 46}, "permittivity_at_633_nm": {"ε1": 6.5, "ε2": 15}, "dip_in_reflectance": {"wavelength_nm": 600, "reflectance_percent": 45}, "interband_ε2": {"0.5 eV": 8.1, "0.75 eV": 12, "1 eV": 19, "1.25 eV": 18, "1.5 eV": 16, "2 eV": 15, "3 eV": 18, "5 eV": 12}, "colour_CIELAB": {"L*": 73, "a*": 0, "b*": -2, "C*": 2}, "sunlight_absorbed_by_an_opaque_piece_percent": 48, "daylight_through_a_10_nm_film_percent": 27, "width_of_hyperbolic_range_eV": 0.61, "absorption_of_a_small_sphere_in_water_um2_per_um3": {"400 to 700 nm": 12, "700 to 1350 nm": 6.9}, "mean_interband_ε2_from_800_to_2500_nm": 15}, "structure": {"cell": {"a": 4.173, "c": 6.592}, "sites": [["Dy", "1a", 0, 0, 0], ["Al", "2d", "1/3", "2/3", 0.3571], ["Si", "2d", "1/3", "2/3", 0.7396]], "relaxed_in": "r²SCAN", "starting_structure": "a measured one from the Crystallography Open Database"}, "ground_state": {"method": "r²SCAN", "program": "our DFT code", "energy_above_hull_meV_per_atom": 0, "magnetic_order_without_4f_moments": "none"}, "notes_on_the_results": {"notes": ["The free electrons' plasma energy is 4.76 eV (5.7 across c and 1.7 along c). The plasmon is given for light polarised across c, where the crystal conducts best. That polarisation's ε₁ first rises through zero at 1.37 eV, but with an ε₂ of 14 that is too damped to count as a plasmon. The lowest zero that is sharp, or has little loss, is the plasmon at 15.65 eV.", "Up to 8 eV, the mean ε₂ of the transitions between bands has local peaks of 21 at 1.1 eV, 19 at 2.9 eV and 20 at 4.0 eV. For light polarised across c, the ε₂ of the transitions between bands is already over 1 at 0.3 eV, the lowest energy that is looked at, so no onset is given. A clear window, in which it stays under 1 just above the plasmon, is looked for only where the plasmon lies under 5 eV.", "The absorption of a small sphere of it in water has no strong, clear peak between 0.5 and 5 eV, but rises to 38 μm² per μm³ by 5 eV. The sphere's plasmon needs ε₁ near −3.5 and a small ε₂.", "From 0.31 eV to 0.92 eV the crystal is hyperbolic: ε₁ is negative for one polarisation and positive for another, and in both larger in size than ε₂. The loss matters least at 0.49 eV, where ε is −107 + 35i across c and 33 + 10i along c. Its lower end is set by the positive ε₁, and just beyond it ε is 9.2 + 9.8i along c. Its upper end is set by the negative ε₁, and just beyond it ε is −15 + 16i across c."]}, "run_times": {"this_property": ["Our DFT code, r²SCAN single point with independent-particle optics (5 atoms, 756 k-points, 35 empty bands): 7.0 min on 4 vCPUs (AMD EPYC)."]}}